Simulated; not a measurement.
{"series": "The residual resistivity of Al3Sc (L12) with vacancies on sites of Al", "what_changes": "their number", "about": "These values are gathered from the members' own records, and the series may have further members that aren't given here. A pair of members is compared in the methods that have both. The methods disagree on it if two put it in opposite orders, each by more than any stated margin, and it's otherwise too close to tell if one is within that margin. Signs are counted likewise. A percentage is null where the mean size is within the margin. Agreement between methods doesn't show that they're right.", "quantities": [{"quantity": "the residual resistivity, in µΩ·cm", "methods_and_checks": ["The Kubo–Greenwood formula on plane-wave DFT in VASP, with our own extrapolation from an added scattering rate η to none, in three random supercells of about 200 sites, with their atoms at rest after relaxations by a learned potential and then PBEsol. The cells' scatter leaves a value unsure by several per cent or more, in all the methods alike, so close members' order is unsure. We didn't calculate whether a crystal would hold so much disorder. We compared about 680 of our results with about 3 defects for each 100 sites, in PBEsol, with the dilute limit by another method and program, which they needn't match exactly. In hosts with ample carriers, about 530 defects with no spin gave a median of 0.99 times that limit, with four fifths between 0.78 and 1.22 times, and all between 0.3 and 2.5. Another 70 weak scatterers, whose limit is under 5 µΩ·cm, gave 0.8 to 2.3 times, and 34 that were run with spin 0.2 to 1.9. In semimetals and other hosts with few carriers, 46 gave 0.1 to 3.3 times. That leaves out the cases that we call unresolved and ten whose guests lay in another place, and no larger amount was compared. The functionals share these errors, so their spread is no bound on them. This method narrowly passed its lab check on crystals. r²SCAN (or PBEsol, for three with moments) was off by a factor of 1.32 on average, where our limit for passing is 1.35, against the measured residual resistivities of 21 crystals with 2 to 26% of vacancies or solutes. It gave 0.6 to 1.3 times the measured value, but 3.5 times for one nitride whose perfect crystal is unstable. It put in the right order all ten pairs that differ only in amount, and whose measured values differ by over 20%. None had interstitials or exchanged atoms, and none was of NiAl, TiN, Ru, Mo, Rh or Ir."], "members": [{"member": "2.9 for each 100 of all its sites, which is 4% of its Al sites", "r²SCAN": 29.7, "PBEsol": 29.6, "LDA": 29.9}, {"member": "5.8 for each 100 of all its sites, which is 8% of its Al sites", "r²SCAN": 68.4, "PBEsol": 68.7, "LDA": 69.2}, {"member": "12.0 for each 100 of all its sites, which is 16% of its Al sites", "r²SCAN": 116.0, "PBEsol": 115.0, "LDA": 115.0}], "agreement": {"margin": 2.0, "all methods": {"on_each_member's_sign": {"agree": 3, "disagree": 0}, "on_each_pair's_order": {"agree": 3, "disagree": 0}}, "PBEsol against r²SCAN": {"on_each_member's_sign": {"agree": 3, "disagree": 0}, "on_each_pair's_order": {"agree": 3, "disagree": 0}, "mean_difference": -0.267, "mean_absolute_difference_as_percent_of_the_mean_size": 0.7, "mean_absolute_difference_in_changes_between_members_as_percent_of_their_mean_size": 1.5}, "LDA against r²SCAN": {"on_each_member's_sign": {"agree": 3, "disagree": 0}, "on_each_pair's_order": {"agree": 3, "disagree": 0}, "mean_difference": 0.0, "mean_absolute_difference_as_percent_of_the_mean_size": 0.9, "mean_absolute_difference_in_changes_between_members_as_percent_of_their_mean_size": 2.1}}}]}